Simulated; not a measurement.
{"formula": "Na2Mg3SnAs4", "space_group": "Cm", "property": "refractive index and optical absorption", "method": {"name": "r²SCAN+rVV10 by independent particles, moved to HSE06's gap, without excitons, local fields, phonons or spin–orbit coupling", "program": "dft"}, "notes": ["The remaining notes are on the crystal's structure and ground state.", "The ground state's two gaps alone don't show whether spin–orbit coupling has inverted the bands."], "caution": "Some of these results are doubtful; see the notes after them.", "values": {"refractive_index_at_589_nm": null, "onset_of_direct_absorption_at_1_per_μm_eV": null}, "structure": {"cell": {"a": 16.443, "b": 4.339, "c": 7.544, "beta": 117.13}, "sites": [["Na", "2a", 0, 0, 0], ["Na", "2a", 0.4915, 0, 0.4863], ["Mg", "2a", 0.1606, 0, 0.8122], ["Mg", "2a", 0.2936, 0, 0.6114], ["Mg", "2a", 0.6608, 0, 0.3359], ["Sn", "2a", 0.8018, 0, 0.1446], ["As", "2a", 0.1118, 0, 0.44], ["As", "2a", 0.3585, 0, 0.0164], ["As", "2a", 0.6218, 0, 0.9543], ["As", "2a", 0.8609, 0, 0.5289]], "relaxed_in": "r²SCAN+rVV10", "starting_structure": "a calculated one, made by putting other elements into a structure from the Materials Project or the Crystallography Open Database and relaxing it with the learned potential PET-OMat"}, "ground_state": {"method": "r²SCAN+rVV10", "program": "dft", "energy_above_hull_meV_per_atom": 0, "magnetic_order": "none"}, "notes_on_the_results": {"notes": ["The unshifted direct gap is under 0.15 eV. The dipoles grow as one over that gap, and a shift doesn't shrink them, so the absorption near the edge can be far too high. So none of the figures in these notes is given as a value.", "Optical spectrum by independent particles, in the DFT code with r²SCAN+rVV10, without excitons, local fields, phonons or spin–orbit coupling. Every transition is moved up by 0.21 eV, which makes the least direct gap 0.32 eV, as in HSE06. The band gap in HSE06 is 0.28 eV, and without phonons nothing is absorbed between the two.", "The transition across r²SCAN+rVV10's least direct gap, at Γ, is weak: its Kane energy 2|p|²/m is 0.35 eV, as a mean over polarisations. The first one at that point whose mean Kane energy is 1 eV or more lies 2.44 eV higher.", "Averaged over polarisations, absorption reaches 1 per μm (10⁴ cm⁻¹) at 0.35 eV, which is 0.07 eV above the band gap of 0.28 eV, and 10 per μm at 2.78 eV. At 589 nm (2.10 eV) it is 9.2 per μm.", "The polarisations' onsets lie close together: their spread, from where one reaches 1 per μm to where all do, is 0.08 eV.", "Up to 7 eV, the mean ε₂, smoothed by 0.1 eV, has peaks of 3.5 at 0.5 eV and 15 at 4.7 eV.", "With the ions held, the mean permittivity is 10.71 in the static limit, for a long-wave index of 3.27 and a birefringence of 0.356. At 589 nm the mean refractive index is 3.11 (2.99 along b, 3.10 at 29° from a and 3.23 at 56° from c), with a birefringence of 0.237. That photon's energy lies above the direct gap, so the index there is the real part of a complex one, and can change fast with the wavelength. The mean index rises by 0.0668 from 656 to 486 nm, for an Abbe number of 31.5, which doesn't count, since the crystal absorbs at or near those wavelengths.", "Sunlight (AM1.5G) offers 69.0 mA/cm² above the band gap of 0.28 eV, of which a film 500 nm thick on a mirror, with no reflection at its front, absorbs 65.3. With only the radiative loss of a perfect absorber with that gap, the film's efficiency would be 4.1%.", "The shift exceeds the gap that it corrects, so the strength of the absorption near the edge is uncertain.", "The remaining notes are on the crystal's structure and ground state.", "In r²SCAN+rVV10, a gap as narrow as this crystal's is often half the real one, or less."], "on_the_method": {"known_error": "Our tests don't cover a spectrum that fails its checks."}}, "run_times": {"this_property": ["HSE06 single point with band energies, 3 runs (10 atoms, 72 k-points): from 35 s to 60 s (both of those: bands at 5 k-points) on 16 vCPUs (Intel Xeon), summing to 2.5 min.", "r²SCAN+rVV10 single point with independent-particle optics (10 atoms, 135 k-points, 106 bands, k·p interpolation between the k-points): 1.8 min on 4 vCPUs (Intel Xeon).", "r²SCAN+rVV10 single point with independent-particle optics (10 atoms, 135 k-points, 1 k-point for the optics, 13 empty bands): 69 s on 4 vCPUs (Intel Xeon).", "Together these used 52 vCPU-minutes."]}}